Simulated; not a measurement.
{"formula": "KNaGdTaO5", "space_group": "P4/nmm", "property": "vacancy", "of": {"defect": "Gd vacancy", "ends_as": "K on Gd's site beside a vacancy of K", "charge": 0}, "method": {"name": "r²SCAN supercell, relaxed in a fixed cell", "program": "dft", "known_error": "In 25 pure metals the vacancy's energy was 0.3 eV from the measured one on average and up to 1.1 eV off, and five vacancies other than O's in compounds with a gap were 0.2 to 1.1 eV too low; no alloy or metallic compound was checked, and of magnetic compounds only two oxides, whose O vacancies were 0.3 and 0.9 eV too high."}, "notes": ["It is in a ferromagnetic supercell of 72 atoms that repeats every 11.3 Å.", "In the compound the chemical potential of Gd is at most its element's, and wherever it is lower, the vacancy costs less by as much.", "Only the neutral defect was calculated, though in a crystal with a gap a charged one may cost less.", "The values leave out spin–orbit coupling.", "The remaining notes are on the crystal's structure and ground state.", "In a wide-gap oxide of Ti, V, Nb, Ta, Mo or W, the gap in r²SCAN is typically 0 to 15% below the measured edge of absorption, by our tests.", "r²SCAN can choose the wrong magnetic order, or give one to a crystal that really has none."], "caution": "Some of these results are doubtful; see the notes after them.", "values": {"formation_energy_with_its_atom_put_in_its_element_eV": 12.5, "the_same_with_no_atom_moved_eV": 15.27, "element_as": "ferromagnetic hcp Gd (space group P6_3/mmc)", "change_of_net_moment_muB": null}, "structure": {"origin_choice": 2, "cell": {"a": 5.666, "c": 8.215}, "sites": [["K", "2a", 0.75, 0.25, 0], ["Na", "2c", 0.25, 0.25, 0.2413], ["Gd", "2b", 0.75, 0.25, 0.5], ["Ta", "2c", 0.25, 0.25, 0.7394], ["O", "2c", 0.25, 0.25, 0.9641], ["O", "8j", 0.018, 0.018, 0.6677]], "relaxed_in": "r²SCAN", "starting_structure": "a calculated one from the Materials Project"}, "ground_state": {"method": "r²SCAN", "program": "dft", "energy_above_hull_meV_per_atom": 0, "magnetic_order": "ferromagnetic", "kind_of_order_is_decided_in_this_method": false}, "notes_on_the_results": {"notes": ["Relaxing moves the nearest atoms: 8 O by 0.25 Å outwards on average. One K atom moves into the empty site and leaves its own, so the defect is an antisite beside a vacancy of K. The distances that shorten by 0.4 Å or more, to under 3.6 Å, are 2 K–Ta from 6.70 to 3.52 Å, 2 K–Na from 6.85 to 3.51 Å, 4 K–O from 3.39 to 2.68 Å, 4 K–O from 5.84 to 2.68 Å, 2 K–O from 3.39 to 2.89 Å and 1 O–O from 2.63 to 2.20 Å.", "The vacancy puts spin on anions, and its direction against the crystal's spins wasn't searched, so its moment is unsure. The crystal's gap in r²SCAN is 3.72 eV, and the vacancy leaves 1.0 empty states in it, about 0.6 eV above the valence band, and 2.0 holes in the valence band or near it. Electrons or holes crowd the band of so small a cell, and an estimate of that, 0.59 eV, has been taken off the energy. Even so, the vacancy's energy can lie 0.5 eV from a lone one's.", "Many real oxides, nitrides and halides trap a hole on one or two anions beside a cation's vacancy, and a functional without exact exchange tends to spread it. So such a vacancy's empty levels may lie much deeper in the gap, and nothing here shows that it is a shallow acceptor.", "A learned potential (PET-OMat) gave DFT its first guess. It also pushed the atoms around this vacancy to look for other minima, and the lowest that it reached in that way led DFT to a higher form. Five further starting structures for DFT had a new bond between two of the vacancy's anions, or one anion moved into the empty site. Those gave no clearly lower form. The potential also relaxed nearby atoms of other elements into the empty site. Only its lowest result was a further starting structure for DFT, with one K moved in from 4.1 Å away. That led to the lowest form. No run began with a new bond between the anions around the site that the K left, which might lower the form with the moved K. A form with the site still empty could persist behind a barrier, which wasn't calculated. Such a search can miss a still lower form. Also relaxed: the same site from a starting structure with bonded anions, 0.55 eV higher (its largest move is O's 3.62 Å and its shortest new contact is O–O at 1.34 Å); the same site from a pushed guess, 0.83 eV higher (its largest move is O's 0.93 Å and its shortest new contact is O–O at 1.34 Å); the same site from its first guess, 0.91 eV higher (its largest move is K's 0.32 Å); the same site from a starting structure with an anion in the empty site, 1.14 eV higher; the same site from a starting structure with bonded anions, 1.15 eV higher; the same site from a starting structure with bonded anions, 1.17 eV higher. Part of that comparison is only on the relaxation's coarser k-points.", "The remaining notes are on the crystal's structure and ground state.", "The magnetic order is undecided, since the lowest states are too close to rank with confidence.", "The gap depends on the order: in r²SCAN and on the same k-points, another state, with opposed spins and no net moment, has a gap that is 0.31 eV wider."]}, "run_times": {"this_property": ["The learned potential PET-OMat, relaxations of a supercell with a vacancy (71 atoms, 1 defect position): 2.2 min on 16 vCPUs (AMD EPYC).", "r²SCAN relaxation in a fixed cell, 8 runs (71 atoms, 2×2×2 k-mesh, spin-polarised): from 44 s (6 steps) to 5.8 min (27 steps) on 16 vCPUs (AMD EPYC), summing to 18 min.", "r²SCAN single point, 7 runs (71 atoms, spin-polarised): from 25 s (2×2×2 k-mesh) to 89 s (16 k-points) on 16 vCPUs (AMD EPYC), summing to 5.7 min.", "r²SCAN single point, 2 runs (18 atoms, spin-polarised): 18 s (32 k-points) and 22 s (64 k-points) on 4 vCPUs (AMD EPYC).", "r²SCAN relaxation in a fixed cell, 2 runs (2×2×2 k-mesh, spin-polarised): 1.8 min (71 atoms, 8 steps) and 5.2 min (72 atoms, 7 steps) on 16 vCPUs (Intel Xeon).", "r²SCAN single point, 3 runs (71 atoms, spin-polarised): from 4.1 min to 6.0 min (both of those: 2×2×2 k-mesh) on 4 vCPUs (Intel Xeon), summing to 15 min.", "Together these used 9.7 vCPU-hours.", "Its runs, timed or not, include those on the perfect crystal, but not any shared ones behind its element's energy.", "Besides those, the learned potential PET-OMat, relaxations with an atom of another element moved into the empty site: 19 min on 16 vCPUs (AMD EPYC), for 64 vacancies at once."]}}